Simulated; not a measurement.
{"formula": "SrLaMg2Ru", "space_group": "P4/mmm", "property": "Bader charges", "method": {"name": "r²SCAN, with Bader's analysis of the density", "program": "our DFT code", "known_error": "In our tests on over 100 crystals, our DFT code's and VASP's mean charges of an element differed by 0.01 e in the median, and by about 0.3 e at most, in perchlorates, where our DFT code's match a calculation with all the electrons."}, "notes": ["A Bader charge is not an oxidation state: in a salt it's usually smaller, and in an alloy it also counts how the atoms share the space.", "Our own script averages the atoms' charges, and gives any maximum of the density on a bond between two like atoms of a non-metal or metalloid to those atoms.", "Electrons between the atoms, as in an electride, count as an atom's unless the density has a maximum there."], "structure": {"cell": {"a": 5.388, "c": 5.075}, "sites": [["Sr", "1a", 0, 0, 0], ["La", "1c", 0.5, 0.5, 0], ["Mg", "2e", 0, 0.5, 0.5], ["Ru", "1d", 0.5, 0.5, 0.5]], "relaxed_in": "r²SCAN", "starting_structure": "a calculated one from the Alexandria database"}, "values": {"mean_charges_e": {"Sr": 1.14, "La": 0.83, "Mg": 0.83, "Ru": -3.64}, "mean_basin_volumes_Å3": {"Sr": 26.3, "La": 29.1, "Mg": 17.8, "Ru": 56.3}}, "ground_state": {"method": "r²SCAN", "program": "our DFT code", "energy_above_hull_meV_per_atom": 68, "magnetic_order": "none"}, "run_times": {"this_property": ["Our DFT code, r²SCAN single point with Bader charges (5 atoms, 588 k-points): 33 s on 4 vCPUs (Intel Xeon)."]}}